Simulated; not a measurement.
{"formula": "In3GaSb4", "space_group": "I-42m", "property": "surface energy and band edges", "of": {"face": "(1 0 1)", "terminations": ["Sb, with In at 0.63 Å beneath it as cut", "In, with Sb at 0.81 Å beneath it as cut"]}, "method": {"name": "r²SCAN+rVV10 on a slab, with HSE06 for the band edges that are marked so", "program": "dft", "known_error": "In our tests on ten faces, ionisation energies were on average 0.4 eV off in HSE06 and 0.8 in r²SCAN, and up to 1.1 and 1.7 too low (MgO), and seven faces' affinities 0.3 and 0.4 eV off on average, and up to 0.9 and 1.2; the surface energy is untested."}, "notes": ["The band edges given are the crystal's own.", "The surface stress is rough: in our test on one face of a metal, it went from 0.8 to 1.9 N/m with the mesh and the thickness.", "The cut breaks 8.7 In–Sb (2.81 to 2.83 Å) bonds per nm², for the two new faces together.", "The slab's two sides differ, so its energy and stress are their means, and any pair of numbers is in the order of the terminations.", "The slab is bare and stoichiometric. A learned potential (PET-OMat) chose its cut and starting positions, from which r²SCAN+rVV10 relaxed it, with its middle held. A reconstruction may have been missed.", "The remaining notes are on the crystal's structure and ground state.", "With spin–orbit coupling a gap in r²SCAN+rVV10 is usually too narrow, so it needn't be nearer the real one than the gap without."], "caution": "Some of these results are doubtful; see the notes after them.", "values": {"mean_surface_energy_J_per_m2": 0.82, "ionisation_energy_eV": [4.58, 4.67], "electron_affinity_eV": [4.42, 4.52], "ionisation_energy_hse06_eV": [4.57, 4.81], "electron_affinity_hse06_eV": [4.14, 4.38], "work_function_eV": [4.59, 4.69], "mean_tensile_surface_stress_averaged_over_directions_N_per_m": 1.6, "outer_atoms_move_out_from_slab_middle_A": [{"Sb": -0.12}, {"In": -0.82}]}, "structure": {"cell": {"a": 6.419, "c": 12.813}, "sites": [["In", "2a", 0, 0, 0], ["In", "4d", 0, 0.5, 0.25], ["Ga", "2b", 0, 0, 0.5], ["Sb", "8i", 0.2384, 0.2384, 0.3794]], "relaxed_in": "r²SCAN+rVV10", "starting_structure": "a calculated one from the Alexandria database", "slab": {"atoms": 32, "thickness_A": 23.0, "surface_cell": {"a": 6.42, "b": 7.85, "gamma": 114.1}}}, "ground_state": {"method": "r²SCAN+rVV10", "program": "dft", "energy_above_hull_meV_per_atom": 5, "magnetic_order": "none"}, "notes_on_the_results": {"notes": ["Relaxing moves In atoms by up to 1.5 Å, so the values are of a face that has rearranged, and may no longer end as it was cut.", "The slab has no gap, because its faces have states of their own or charge passes between them. Moments or a larger reconstruction could open a gap and lower the energy.", "HSE06 was run on a mesh that is coarse for a slab with no gap, so its band edges are less sure.", "The values leave out spin–orbit coupling, which takes the crystal's gap from 0.16 to 0.00 eV, and can move both band edges. If it inverts the bands, the real face may have states that cross the gap.", "Another cut of this face gives 0.69 J/m², as the mean of its two sides.", "Another cut of this face gives 0.78 J/m².", "The remaining notes are on the crystal's structure and ground state.", "In r²SCAN+rVV10, a gap as narrow as this crystal's is often half the real one, or less."]}, "run_times": {"this_property": ["The learned potential PET-OMat, first guess at the structure, which DFT may not use (8 atoms): 7 s on 4 vCPUs (AMD EPYC).", "The learned potential PET-OMat, screening and relaxations of candidate slabs, 4 runs (at most 128 atoms): from 51 s (1 face) to 4.2 min (13 faces) on 16 vCPUs, summing to 6.8 min.", "r²SCAN+rVV10 single point, 24 runs: from 17 s (24 atoms, 9 k-points, cell with vacuum) to 6.1 min (64 atoms, 36 k-points, cell with vacuum) on 16 vCPUs, summing to 32 min.", "r²SCAN+rVV10 single point, 6 runs: from 14 s (8 atoms, 128 k-points) to 47 s (16 atoms, 60 k-points) on 4 vCPUs, summing to 2.6 min.", "r²SCAN+rVV10 relaxation in a fixed cell, 11 runs (cell with vacuum): from 20 s (16 atoms, 16 k-points, 4 steps) to 3.2 min (48 atoms, 8 k-points, 11 steps) on 16 vCPUs (AMD EPYC), summing to 18 min.", "r²SCAN+rVV10 single point with band energies, 4 runs (cell with vacuum): from 31 s (24 atoms, 25 k-points, bands at 16 k-points) to 3.5 min (64 atoms, 10 k-points, bands at 17 k-points) on 16 vCPUs (AMD EPYC), summing to 7.9 min.", "r²SCAN+rVV10 single point with band energies (8 atoms, 75 k-points, bands at 1 k-point): 11 s on 4 vCPUs (AMD EPYC).", "HSE06 single point with band energies, 2 runs (8 atoms, 75 k-points): 39 s (bands at 1 k-point) and 44 s (bands at 3 k-points) on 16 vCPUs (AMD EPYC).", "HSE06 single point, 3 runs (cell with vacuum): from 4.2 min (16 atoms, 9 k-points) to 25 min (24 atoms, 12 k-points) on 16 vCPUs (AMD EPYC), summing to 38 min.", "HSE06 single point, 2 runs (48 atoms, 6 k-points, cell with vacuum): 81 min to 3.0 h each on 32 vCPUs (AMD EPYC).", "Together these used 168 vCPU-hours.", "These runs were for 6 cuts of its faces together."]}}